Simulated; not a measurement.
{"formula": "Mg4NiBi", "space_group": "C2/c", "property": "electric field gradients and quadrupole couplings", "method": {"name": "r²SCAN", "program": "our DFT code", "known_error": "In our tests on 74 crystals, 83 quadrupole couplings of various elements lay typically 10% from the measured ones, and within 25% four times in five, though small ones can be far off."}, "notes": ["The gradients are for atoms at rest. Vzz is the tensor's principal value of largest size. A coupling is the size of eQVzz/h, for the isotope's tabulated quadrupole moment Q (Stone, IAEA, INDC(NDS)-0833, 2021, and for Bi arXiv:2503.19488). A site's number counts its element's sites in the structure's order. The gradients are calculated with harder PAW data than usual, which can change the gradients at elements other than Bi by about a tenth.", "Spin–orbit coupling is left out, which can move the gradients at and beside Bi. In our tests it moved some heavy elements' by next to nothing, and Bi's in Bi₂Se₃ by over half.", "The gradient at Ni is less sure than the known error says. In our repeats of gradients over 0.3 × 10²¹ V/m² that passed our other checks, our DFT code's and VASP's sizes differed by over a quarter at 17 of 48 sites of Ni and 12 of 44 of Ir, against 4% of all others."], "caution": "Some of these results are doubtful; see the notes after them.", "structure": {"cell": {"a": 8.035, "b": 12.973, "c": 5.299, "beta": 104.16}, "sites": [["Mg", "8f", 0.1073, 0.157, 0.0381], ["Mg", "8f", 0.2315, 0.4352, 0.3969], ["Ni", "4e", 0, 0.002, 0.25], ["Bi", "4e", 0, 0.6426, 0.25]], "relaxed_in": "r²SCAN", "starting_structure": "a calculated one from the Alexandria database"}, "values": {"sites": {"Mg1": {"Vzz_1e21_V_per_m2": -1.14, "asymmetry": 0.98, "isotope": "25Mg", "quadrupole_coupling_size_MHz": 5.48, "highest_NQR_line_MHz": 1.45}, "Mg2": {"Vzz_1e21_V_per_m2": 1.5, "asymmetry": 0.57, "isotope": "25Mg", "quadrupole_coupling_size_MHz": 7.24, "highest_NQR_line_MHz": 2.06}, "Ni": {"Vzz_1e21_V_per_m2": -4.31, "asymmetry": 0.01, "isotope": "61Ni", "quadrupole_coupling_size_MHz": 16.9, "highest_NQR_line_MHz": 8.44}, "Bi": {"Vzz_1e21_V_per_m2": 15.0, "asymmetry": 0.94, "Vzz_axis": "at 59° to its shortest bond (to Mg)", "isotope": "209Bi", "quadrupole_coupling_size_MHz": 153, "highest_NQR_line_MHz": 23.5}}}, "ground_state": {"method": "r²SCAN", "program": "our DFT code", "energy_above_hull_meV_per_atom": 42, "magnetic_order": "none"}, "notes_on_the_results": {"notes": ["By Löwdin's projections, Bi's p orbital along the axis of Vzz holds 1.57 electrons, and the two across it 1.60 each on average. These counts move charge from anions to cations, so they compare only between sites with like neighbours, and to about 0.03 electron. In our tests an imbalance of under 0.2 electron followed the gradient poorly.", "At Mg1, Mg2 and Ni, a coarser mesh of k-points may change the gradient by up to a quarter, or by 0.04 × 10²¹ V/m² where it is small.", "Where the asymmetry is near 1, Vzz's sign and axis say little."]}, "run_times": {"this_property": ["Our DFT code, r²SCAN single point with electric field gradients, 2 runs (12 atoms, 800 eV cutoff): 38 s (360 k-points) and 47 s (768 k-points) on 16 vCPUs (AMD EPYC).", "Our DFT code, r²SCAN single point (12 atoms, 360 k-points): 25 s on 16 vCPUs (AMD EPYC).", "Together these used 29 vCPU-minutes."]}}